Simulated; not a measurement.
{"formula": "Sr3Al2ZrO9", "space_group": "P-3m1", "property": "electric field gradients and quadrupole couplings", "method": {"name": "r²SCAN", "program": "dft", "known_error": "In our tests on 74 crystals, none a known magnet or with a U, 83 quadrupole couplings lay typically 10% from the measured ones, but small ones can be far off, and in four salts with nearly degenerate d orbitals Fe's Mössbauer splittings were mostly 1.6 to 3 times too large."}, "notes": ["The gradients are for atoms at rest. Vzz is the tensor's principal value of largest size. A coupling is the size of eQVzz/h, for the isotope's tabulated quadrupole moment Q (Stone, IAEA, INDC(NDS)-0833, 2021). A site's number counts its element's sites in the structure's order.", "The gradients are those of the magnetic state, whose order, uneven filling of the orbitals or slight distortion can give a site a gradient or an asymmetry that the structure's symmetry forbids. Where it makes a site's atoms differ, the largest is given. An NQR line leaves out the hyperfine field of that order, which would split it.", "The remaining notes are on the crystal's structure and ground state.", "r²SCAN can give a metal moments that are too large, or that the real one lacks, and can choose the wrong order."], "caution": "Some of these results are doubtful; see the notes after them.", "structure": {"cell": {"a": 5.533, "c": 6.79}, "sites": [["Sr", "1a", 0, 0, 0], ["Sr", "2d", "1/3", "2/3", 0.3237], ["Al", "2d", "1/3", "2/3", 0.8386], ["Zr", "1b", 0, 0, 0.5], ["O", "3e", 0.5, 0, 0], ["O", "6i", 0.1739, 0.8261, 0.6796]], "relaxed_in": "r²SCAN", "starting_structure": "a calculated one from the Alexandria database"}, "values": {"sites": {"Sr1": {"Vzz_1e21_V_per_m2": 0.17, "asymmetry": 0.0, "isotope": "87Sr", "quadrupole_coupling_size_MHz": 1.22, "highest_NQR_line_MHz": 0.204}, "Sr2": {"Vzz_1e21_V_per_m2": 0.09, "asymmetry": 0.0, "isotope": "87Sr", "quadrupole_coupling_size_MHz": 0.69, "highest_NQR_line_MHz": 0.115}, "Al": {"Vzz_1e21_V_per_m2": 0.16, "asymmetry": 0.0, "Vzz_axis": "along c", "isotope": "27Al", "quadrupole_coupling_size_MHz": 0.581, "highest_NQR_line_MHz": 0.174}, "Zr": {"Vzz_1e21_V_per_m2": -2.64, "asymmetry": 0.0, "isotope": "91Zr", "quadrupole_coupling_size_MHz": 11.2, "highest_NQR_line_MHz": 3.37}, "O1": {"Vzz_1e21_V_per_m2": -2.07, "asymmetry": 0.63, "isotope": "17O", "quadrupole_coupling_size_MHz": 1.28, "highest_NQR_line_MHz": 0.36}, "O2": {"Vzz_1e21_V_per_m2": -1.99, "asymmetry": 0.28, "isotope": "17O", "quadrupole_coupling_size_MHz": 1.23, "highest_NQR_line_MHz": 0.364}}}, "ground_state": {"method": "r²SCAN", "program": "dft", "energy_above_hull_meV_per_atom": 87, "magnetic_order": "ferromagnetic"}, "notes_on_the_results": {"notes": ["By Löwdin's projections, Al's p orbital along the axis of Vzz holds 0.44 electrons, and the two across it 0.45 each on average. These counts move charge from anions to cations, so they compare only between sites with like neighbours, and to about 0.03 electron. In our tests an imbalance of under 0.2 electron followed the gradient poorly.", "At Sr1, Sr2, Zr, O1 and O2, a coarser mesh of k-points may change the gradient by up to a quarter, or by 0.04 × 10²¹ V/m² where it is small.", "The remaining notes are on the crystal's structure and ground state.", "The ground state's Fermi level lies about 0.6 eV below a gap of about 4.7 eV, with 2 holes between them for every 15 atoms. The crystal's carriers and moments are those of holes in its anions' p bands. A functional without exact exchange spreads such holes too far, and so can a hybrid on the same symmetric structure. A real crystal would probably trap them, on single anions or in bonds between two, and not be a magnetic metal."]}, "run_times": {"this_property": ["r²SCAN single point with electric field gradients, 2 runs (15 atoms, spin-polarised): 19 s (486 k-points) and 25 s (1,152 k-points) on 16 vCPUs (AMD EPYC).", "r²SCAN single point (15 atoms, 486 k-points, spin-polarised): 25 s on 16 vCPUs (AMD EPYC).", "Together these used 18 vCPU-minutes."]}}